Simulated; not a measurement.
{"formula": "Pb2Ti3O8", "space_group": "C2/m", "property": "barrier to an ion's migration", "of": {"ion": "O", "charge": -2, "mechanism": "vacancy", "path": "the easiest"}, "method": {"name": "HSE06 in a supercell, on paths from nudged elastic bands in the learned potential PET-OMat", "program": "The DFT code, with UPET 0.3.1 and ASE 3.30 for the paths", "known_error": "In our tests on 21 barriers of charged defects in insulators, nearly all of them vacancies, HSE06 missed the measured one by 0.16 eV on average and was too low in 17, where r²SCAN missed by 0.13 eV."}, "notes": ["The barrier is the least energy, above the lowest form of one isolated vacancy, at which the hops that were found join into an endless path. The energy to make the vacancy, its binding to other defects, and zero-point motion are left out.", "The potential's own figures come from structures that the learned potential PET-OMat relaxed and DFT didn't. The potential was trained on PBE, and has no notion of charge.", "HSE06 samples the supercell's whole zone with one special k-point.", "Within one search, any second potential only recalculates the energies, with no atom moved, and its figures aren't given here.", "An element's sites are numbered in the order in which the structure lists them.", "The search follows a limited number of forms and hops, and can miss a lower path.", "Fixed settings of the search for hops, unless a run says otherwise: BFGS relaxes the defect's forms to 0.015 eV/Å or for 150 steps, whichever comes first. Each hop is first relaxed halfway along, in up to 5 of the roomiest ways past the atoms in between. Only hops that may bear on a barrier, and a few more, get a band, by one of those ways. Another way gets one only if its middle lies below that band's top, so a lower way can be missed. A band starts with 5 to 9 images between its ends, and has springs of 1 eV/Å² and the improved tangent. FIRE moves it to 0.3 eV/Å or for 25 steps, and then, with its top image climbing and looser limits for the others, to 0.04 eV/Å or for 80 steps. A band that passes a resting place is split there. A top image that hasn't settled is then moved on its own, by BFGS. A hop is given up if its ends relax to other places, if over 0.12 eV/Å is left on its top image, or if an atom jumps over 2.2 Å between images. In a larger cell BFGS relaxes each form and saddle to 0.01 eV/Å or for 110 steps, with a saddle kept from moving along its unstable mode, or along its band if none is found. It counts as lost there if its fastest atom's distance to one of its 4 nearest neighbours changes by over 0.3 Å. Any band still running 120 minutes into the search is stopped, and so is any relaxation at 180 minutes.", "Fixed settings of the denser bands in PET-OMat: up to 12 hops that still have no saddle, and may decide the easiest path or the barrier that was asked for, get such bands from two starts, and keep the lower. Those have 7 to 35 images between their ends, whatever number the run has set, and springs of 5 eV/Å². FIRE moves them whole for up to 250 steps, and only then do their top images climb, by BFGS. They are given up 220 minutes into the search, and in this potential the search's other two limits on time are 180 minutes longer than usual.", "Fixed settings of DFT's correction of a hop: it takes up to 10 quasi-Newton steps, which start from the potential's force constants and move no atom over 0.2 Å. They end once the next is predicted to change the energy by under 0.02 eV, or 0.06 after the last that is allowed, and that change is added. A saddle whose first forces reach 0.15 eV/Å (rms) is also tested by a step off it, if any step is left. HSE06 takes its own such steps after the semilocal functional's, from that one's geometry and force constants wherever it has settled the cell.", "The values leave out spin–orbit coupling.", "The remaining notes are on the crystal's structure and ground state.", "The gap in r²SCAN+rVV10 is typically 20 to 30% too narrow, by our tests."], "caution": "Some of these results are doubtful; see the notes after them.", "values": {"barrier_eV": 0.7, "path_crosses_the_crystal": "along b", "hops_calculated_in_DFT": [{"between": "O3 and O2", "length_Å": 2.76, "saddle_above_the_lowest_form_eV": 0.68}, {"between": "O3 and O1", "length_Å": 2.57, "saddle_above_the_lowest_form_eV": 0.7}], "energy_above_the_lowest_form_eV": {"O3": 0.0, "O2": 0.52, "O1": 0.54}, "neighbours_of_the_moving_ion": {"at_the_limiting_saddle": "2 Ti at 1.77 to 1.86 Å and 4 O at 2.54 to 2.68 Å", "nearest_other_atom_there": "O at 3.03 Å", "nearest_Ti_there_had_they_not_moved": "1.48 to 1.60 Å", "nearest_Ti_when_it_is_on_its_lattice_site": "3 at 1.96 to 2.05 Å"}, "by_the_learned_potential_alone": {"barrier_without_size_correction_eV": 0.85, "energies_along_the_limiting_hop_without_size_correction_eV": [0.0, 0.19, 0.58, 0.85, 0.81, 0.67, 0.58], "limiting_hop_bows_by_Å": 0.3}}, "structure": {"cell": {"a": 12.214, "b": 5.999, "c": 5.133, "beta": 109.71}, "sites": [["Pb", "4i", 0.2933, 0, 0.8368], ["Ti", "2a", 0, 0, 0], ["Ti", "4h", 0, 0.2591, 0.5], ["O", "4i", 0.0874, 0, 0.3974], ["O", "4i", 0.4022, 0, 0.5365], ["O", "8j", 0.0905, 0.2273, 0.8908]], "relaxed_in": "r²SCAN+rVV10", "starting_structure": "a calculated one, made by putting other elements into a structure from the Materials Project or the Crystallography Open Database and relaxing it with the learned potential PET-OMat"}, "ground_state": {"method": "r²SCAN+rVV10", "program": "dft", "energy_above_hull_meV_per_atom": 39, "magnetic_order": "none"}, "notes_on_the_results": {"notes": ["The supercell has 78 atoms and repeats every 10.3 Å, with the crystal's lattice held. The vacancy is made by removing O²⁻, against a uniform background charge, so no polaron goes with it. The lattice is r²SCAN+rVV10's, and HSE06's own could give another barrier. Nothing is added to HSE06 for the dispersion forces that the ground state's method has. PET-MAD was tried first, but didn't reach the saddle of a hop that might decide the barrier. The potential has no notion of charge, so its own energies may be those of another charge.", "As the potential relaxes it in this supercell, without DFT, the vacancy is lowest at O3. It is 0.57 eV higher at O1 and 0.58 eV higher at O2.", "The barrier isn't corrected for the strain between the defect and its periodic copies, which is often worth 0.1 eV. The potential's correction, from a cell of 312 atoms (16.3 Å), wasn't applied, since its energies shift there against each other by up to 0.13 eV, which for an anion's vacancy may come from a change of its charge in the potential, and not from strain.", "For comparison, r²SCAN+rVV10 by the DFT code puts the limiting saddle 0.79 eV above the same form of the vacancy, in the same supercell, where HSE06 has 0.70.", "On the vacancy as r²SCAN+rVV10 had relaxed it, HSE06 found forces of 0.22 eV/Å (rms), and took 1 step, which moved atoms by up to 0.09 Å. On the saddle as r²SCAN+rVV10 had relaxed it, HSE06 found forces of 0.22 eV/Å (rms), and took 1 step, which moved atoms by up to 0.08 Å.", "Of 28 candidate hops, the potential has a finished band for 13. With no correction for the cell's size, it has the limiting hop's top at 0.85 eV. The lowest hops that this calculation left to the potential are one from O3 to O3, of 2.80 Å in the ac plane, with its top at 0.44 eV; one from O3 to O1, of 2.95 Å along ⟨012⟩, at 1.00 eV; one from O3 to O3, of 2.73 Å along b, at 1.08 eV. Those with no finished band include one from O1 to O1, of 3.91 Å in the ac plane, whose roughly relaxed middle lies at 1.51 eV.", "HSE06's barrier was sought only for the easiest path. In the semilocal functional, the easiest path takes 0.79 eV, and joining hops into one network in all three directions takes 2.21 eV, by a calculation that rests partly on structures which only the potential PET-MAD relaxed."]}, "run_times": {"this_property": ["HSE06 single point, 13 runs: from 12 s (13 atoms, 30 k-points) to 63 s (77 atoms, 1 k-point, charged cell) on 16 vCPUs (AMD EPYC), summing to 12 min.", "r²SCAN+rVV10 single point, 11 runs: from 7 s (13 atoms, 30 k-points) to 30 s (77 atoms, 1 k-point, charged cell) on 4 vCPUs (AMD EPYC), summing to 4.9 min.", "The learned potential PET-MAD, relaxations and nudged elastic bands for a vacancy's hops, then single points of the smaller cell in PET-OMat (77 atoms, at least 12 paths, minima and saddles relaxed again with 311 atoms): 60 min on 16 vCPUs (Intel Xeon).", "The learned potential PET-OMat, relaxations and nudged elastic bands for a vacancy's hops, then single points of the smaller cell in PET-MAD (77 atoms, at least 13 paths, minima and saddles relaxed again with 311 atoms): 2.3 h on 16 vCPUs (AMD EPYC).", "The learned potential PET-OMat, finite-difference Hessian to precondition DFT's steps, 5 runs (77 atoms): 40 to 45 s each on 4 vCPUs (Intel Xeon), summing to 3.6 min.", "Together these used 56 vCPU-hours."]}}